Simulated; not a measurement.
{"formula": "SiBiP", "space_group": "Cc", "property": "band gap", "method": {"name": "HSE06, without phonons or spin–orbit coupling, but for the values that name the coupling", "program": "dft", "known_error": "In our tests HSE06 closed several narrow gaps, of up to 0.3 eV, and an optical one of 0.75 eV. A zero can also be false where the real crystal has a lower symmetry."}, "structure": {"cell": {"a": 15.515, "b": 3.457, "c": 6.044, "beta": 113.01}, "sites": [["Si", "4a", 0, 0.2384, 0], ["Bi", "4a", 0.19, 0.1819, 0.1932], ["P", "4a", 0.4277, 0.2396, 0.7597]], "relaxed_in": "r²SCAN+rVV10", "starting_structure": "a calculated one from the Alexandria database"}, "values": {"band_gap_eV": 0.0, "band_gap_with_spin_orbit_eV": 0.0}, "ground_state": {"method": "r²SCAN+rVV10", "program": "dft", "energy_above_hull_meV_per_atom": 41, "band_gap_eV": 0.0, "band_gap_with_spin_orbit_eV": 0.0, "magnetic_order": "none"}, "notes_on_the_results": {"notes": ["When HSE06 is made self-consistent with spin–orbit coupling, there is still no gap."]}, "run_times": {"this_property": ["HSE06 single point with band energies (6 atoms, 135 k-points, bands at 7 k-points): 24 s on 16 vCPUs (Intel Xeon).", "r²SCAN+SOC single point with band energies (6 atoms, 200 k-points, with a search for the band edges over many further k-points): 12 s on 16 vCPUs (AMD EPYC).", "HSE06+SOC single point with band energies (6 atoms, 135 k-points, bands at 5 k-points): 2.5 min on 16 vCPUs (AMD EPYC).", "r²SCAN single point, 2 runs (6 atoms): 8 s (60 k-points) and 25 s (588 k-points) on 4 vCPUs (Intel Xeon).", "r²SCAN single point with band energies (6 atoms, 405 k-points, bands at 404 k-points): 12 s on 16 vCPUs (AMD EPYC).", "Together these used 55 vCPU-minutes."]}}